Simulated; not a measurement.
{"series": "Ions by the loss of Et from BEtX2, in the gas", "what_changes": "the ligand X", "about": "These values are gathered from the members' own records, and the series may have further members that aren't given here. A pair of members is compared in the methods that have both. The methods disagree on it if two put it in opposite orders, each by more than any stated margin, and it's otherwise too close to tell if one is within that margin. Signs are counted likewise. A percentage is null where the mean size is within the margin. Agreement between methods doesn't show that they're right.", "quantities": [{"quantity": "the threshold at 0 K of dissociative attachment, with the electron on what is lost, in eV", "methods_and_checks": ["A threshold is the least energy that an electron has to bring for the parts at rest, with no barrier or resonance calculated, and a negative one means that the step gives out energy. Single points in PySCF, in a triple-zeta basis with diffuse functions (quadruple zeta for CCSD(T)), on ωB97X-D3(BJ) structures, with a shared spin–orbit shift and, unless the value is vertical, zero-point energy. A member may never have been made. Each ion has the lowest form that any start reached. Other isomers weren't searched for, and may lie lower. Thresholds of attachment aren't checked against measurements."], "members": [{"member": "e⁻ + BH2Et → BH2 + C2H5⁻ (X = H)", "ωB97M-V": 4.65, "PBE0-D3(BJ)": 4.62, "r²SCAN-D4": 4.46, "B2GP-PLYP-D3(BJ)": 4.58, "CCSD(T)": 4.55}, {"member": "e⁻ + BMe2Et → BMe2 + C2H5⁻ (X = Me)", "ωB97M-V": 4.56, "PBE0-D3(BJ)": 4.48, "r²SCAN-D4": 4.32, "B2GP-PLYP-D3(BJ)": 4.5, "CCSD(T)": 4.49}, {"member": "e⁻ + BEtCl2 → BCl2 + C2H5⁻ (X = Cl)", "ωB97M-V": 4.71, "PBE0-D3(BJ)": 4.63, "r²SCAN-D4": 4.44, "B2GP-PLYP-D3(BJ)": 4.65, "CCSD(T)": 4.6}], "agreement": {"margin": 0.05, "all methods": {"on_each_member's_sign": {"agree": 3, "disagree": 0}, "on_each_pair's_order": {"agree": 2, "disagree": 0, "too_close_to_tell": 1}}, "PBE0-D3(BJ) against ωB97M-V": {"on_each_member's_sign": {"agree": 3, "disagree": 0}, "on_each_pair's_order": {"agree": 2, "disagree": 0, "too_close_to_tell": 1}, "mean_difference": -0.0633, "mean_absolute_difference_as_percent_of_the_mean_size": 1.4, "mean_absolute_difference_in_changes_between_members_as_percent_of_their_mean_size": 33.3}, "r²SCAN-D4 against ωB97M-V": {"on_each_member's_sign": {"agree": 3, "disagree": 0}, "on_each_pair's_order": {"agree": 2, "disagree": 0, "too_close_to_tell": 1}, "mean_difference": -0.233, "mean_absolute_difference_as_percent_of_the_mean_size": 5.0, "mean_absolute_difference_in_changes_between_members_as_percent_of_their_mean_size": 53.3}, "B2GP-PLYP-D3(BJ) against ωB97M-V": {"on_each_member's_sign": {"agree": 3, "disagree": 0}, "on_each_pair's_order": {"agree": 3, "disagree": 0}, "mean_difference": -0.0633, "mean_absolute_difference_as_percent_of_the_mean_size": 1.4, "mean_absolute_difference_in_changes_between_members_as_percent_of_their_mean_size": 6.7}, "CCSD(T) against ωB97M-V": {"on_each_member's_sign": {"agree": 3, "disagree": 0}, "on_each_pair's_order": {"agree": 2, "disagree": 0, "too_close_to_tell": 1}, "mean_difference": -0.0933, "mean_absolute_difference_as_percent_of_the_mean_size": 2.0, "mean_absolute_difference_in_changes_between_members_as_percent_of_their_mean_size": 26.7}}}, {"quantity": "the threshold at 0 K of dissociative ionisation, in eV", "methods_and_checks": ["A threshold is the least energy that an electron has to bring for the parts at rest, with no barrier or resonance calculated, and a negative one means that the step gives out energy. Single points in PySCF, in a triple-zeta basis with diffuse functions (quadruple zeta for CCSD(T)), on ωB97X-D3(BJ) structures, with a shared spin–orbit shift and, unless the value is vertical, zero-point energy. A member may never have been made. Each ion has the lowest form that any start reached. Other isomers weren't searched for, and may lie lower. The check that follows covers only the members that are marked as within it. On 16 measured thresholds of dissociative ionisation (of halomethanes, three hydrides and three carbonyls), ωB97M-V is off by a mean of 0.25 eV (2.1%), which passes the limit of 3% that was set beforehand, as do its trends."], "members": [{"member": "e⁻ + BH2Et → BH2⁺ + C2H5 + 2 e⁻ (X = H)", "ωB97M-V": 12.57, "PBE0-D3(BJ)": 12.66, "r²SCAN-D4": 12.57, "B2GP-PLYP-D3(BJ)": 12.45, "CCSD(T)": 12.54}, {"member": "e⁻ + BMe2Et → BMe2⁺ + C2H5 + 2 e⁻ (X = Me)", "ωB97M-V": 10.18, "PBE0-D3(BJ)": 10.17, "r²SCAN-D4": 9.99, "B2GP-PLYP-D3(BJ)": 10.15, "CCSD(T)": 10.33}, {"member": "e⁻ + BEtCl2 → BCl2⁺ + C2H5 + 2 e⁻ (X = Cl)", "ωB97M-V": 11.67, "PBE0-D3(BJ)": 11.68, "r²SCAN-D4": 11.48, "B2GP-PLYP-D3(BJ)": 11.61, "CCSD(T)": 11.72}], "agreement": {"margin": 0.05, "all methods": {"on_each_member's_sign": {"agree": 3, "disagree": 0}, "on_each_pair's_order": {"agree": 3, "disagree": 0}}, "PBE0-D3(BJ) against ωB97M-V": {"on_each_member's_sign": {"agree": 3, "disagree": 0}, "on_each_pair's_order": {"agree": 3, "disagree": 0}, "mean_difference": 0.03, "mean_absolute_difference_as_percent_of_the_mean_size": 0.3, "mean_absolute_difference_in_changes_between_members_as_percent_of_their_mean_size": 4.2}, "r²SCAN-D4 against ωB97M-V": {"on_each_member's_sign": {"agree": 3, "disagree": 0}, "on_each_pair's_order": {"agree": 3, "disagree": 0}, "mean_difference": -0.127, "mean_absolute_difference_as_percent_of_the_mean_size": 1.1, "mean_absolute_difference_in_changes_between_members_as_percent_of_their_mean_size": 7.9}, "B2GP-PLYP-D3(BJ) against ωB97M-V": {"on_each_member's_sign": {"agree": 3, "disagree": 0}, "on_each_pair's_order": {"agree": 3, "disagree": 0}, "mean_difference": -0.07, "mean_absolute_difference_as_percent_of_the_mean_size": 0.6, "mean_absolute_difference_in_changes_between_members_as_percent_of_their_mean_size": 3.8}, "CCSD(T) against ωB97M-V": {"on_each_member's_sign": {"agree": 3, "disagree": 0}, "on_each_pair's_order": {"agree": 3, "disagree": 0}, "mean_difference": 0.0567, "mean_absolute_difference_as_percent_of_the_mean_size": 0.7, "mean_absolute_difference_in_changes_between_members_as_percent_of_their_mean_size": 7.5}}}, {"quantity": "the threshold at 0 K of dissociative attachment, with the electron on what remains, in eV", "methods_and_checks": ["A threshold is the least energy that an electron has to bring for the parts at rest, with no barrier or resonance calculated, and a negative one means that the step gives out energy. Single points in PySCF, in a triple-zeta basis with diffuse functions (quadruple zeta for CCSD(T)), on ωB97X-D3(BJ) structures, with a shared spin–orbit shift and, unless the value is vertical, zero-point energy. A member may never have been made. Each ion has the lowest form that any start reached. Other isomers weren't searched for, and may lie lower. Thresholds of attachment aren't checked against measurements."], "members": [{"member": "e⁻ + BH2Et → BH2⁻ + C2H5 (X = H)", "note": "The singlet of BH2⁻ lies too close to its triplet to be sure of its spin.", "ωB97M-V": 4.14, "PBE0-D3(BJ)": 3.83, "r²SCAN-D4": 3.53, "B2GP-PLYP-D3(BJ)": 4.1, "CCSD(T)": 4.07}, {"member": "e⁻ + BMe2Et → BMe2⁻ + C2H5 (X = Me)", "ωB97M-V": 4.26, "PBE0-D3(BJ)": 4.21, "r²SCAN-D4": 4.03, "B2GP-PLYP-D3(BJ)": 4.2, "CCSD(T)": 4.1}, {"member": "e⁻ + BEtCl2 → BCl2⁻ + C2H5 (X = Cl)", "ωB97M-V": 3.04, "PBE0-D3(BJ)": 3.08, "r²SCAN-D4": 2.91, "B2GP-PLYP-D3(BJ)": 3.08, "CCSD(T)": 2.95}], "agreement": {"margin": 0.05, "all methods": {"on_each_member's_sign": {"agree": 3, "disagree": 0}, "on_each_pair's_order": {"agree": 2, "disagree": 0, "too_close_to_tell": 1}}, "PBE0-D3(BJ) against ωB97M-V": {"on_each_member's_sign": {"agree": 3, "disagree": 0}, "on_each_pair's_order": {"agree": 3, "disagree": 0}, "mean_difference": -0.107, "mean_absolute_difference_as_percent_of_the_mean_size": 3.5, "mean_absolute_difference_in_changes_between_members_as_percent_of_their_mean_size": 28.7}, "r²SCAN-D4 against ωB97M-V": {"on_each_member's_sign": {"agree": 3, "disagree": 0}, "on_each_pair's_order": {"agree": 3, "disagree": 0}, "mean_difference": -0.323, "mean_absolute_difference_as_percent_of_the_mean_size": 8.5, "mean_absolute_difference_in_changes_between_members_as_percent_of_their_mean_size": 39.3}, "B2GP-PLYP-D3(BJ) against ωB97M-V": {"on_each_member's_sign": {"agree": 3, "disagree": 0}, "on_each_pair's_order": {"agree": 3, "disagree": 0}, "mean_difference": -0.02, "mean_absolute_difference_as_percent_of_the_mean_size": 1.2, "mean_absolute_difference_in_changes_between_members_as_percent_of_their_mean_size": 8.2}, "CCSD(T) against ωB97M-V": {"on_each_member's_sign": {"agree": 3, "disagree": 0}, "on_each_pair's_order": {"agree": 2, "disagree": 0, "too_close_to_tell": 1}, "mean_difference": -0.107, "mean_absolute_difference_as_percent_of_the_mean_size": 2.8, "mean_absolute_difference_in_changes_between_members_as_percent_of_their_mean_size": 7.4}}}]}